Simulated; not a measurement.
{"formula": "Sr2Fe2OSe2F2", "space_group": "I4/mmm", "property": "lattice thermal conductivity", "of": {"temperature_K": 300}, "method": {"name": "the phonons' Boltzmann equation with three-phonon, four-phonon and isotope scattering but none by spins, and wave-like tunnelling between branches, on forces from r²SCAN", "program": "The DFT code, phono3py 4.13 and FourPhonon 1.3, with our own scripts for the force constants", "known_error": "In our test of r²SCAN near 300 K on 44 crystals that are bonded in three dimensions, it lay typically 13% above single crystals' measured values and 50% above polycrystals', and one in ten was off by a factor of 2. None of those was a metal or a magnet, or held hydrogen."}, "notes": ["The crystal is taken as perfectly ordered, and any mixing of its elements on one kind of site, as in a solid solution, would usually lower the conductivity, and greatly if their masses differ widely.", "The conductivity is a mean over directions, for the perfect lattice as it is at 0 K, whether or not that survives to this temperature.", "The force constants were fitted to the forces in 22 randomly displaced supercells, with Born charges found by perturbation theory with PBEsol+U, on the crystal as relaxed in that, with a U of 3.5 eV on Fe.", "The strongest bonds set the cubic forces' share, which says little of a loosely held atom.", "The carriers' medians are weighted by the heat that each mode carries, and that of the free path needn't be the product of the other two. These medians follow whichever modes still carry the heat, so more scattering can raise them.", "The carriers' speed along a direction is only its part that way, and the figures that name no direction are of the mean.", "Branches are counted from the lowest at each wavevector.", "The phonons' mesh has 1,014 wavevectors, and a listed mode's share of the heat is that of all its equivalent wavevectors together. The modes nearest Γ also stand for the longer waves that the mesh misses, so their shares, and those of the lowest frequencies, depend on the mesh. The four-phonon rates are sampled at random, so the lifetime and share of a mode that is scattered mostly that way can be far off.", "Tunnelling between branches is in the conductivity, and is left out of the shares of the heat and of the medians.", "The grains' walls are taken to scatter every phonon. The values by axis within one grain have the bulk crystal's tunnelling.", "The heat capacity and the diffusivity too are the vibrations' alone.", "Wavevectors q are in the reciprocal axes of the conventional cell.", "The remaining notes are on the crystal's structure and ground state.", "r²SCAN can choose the wrong magnetic order, or give one to a crystal that really has none.", "r²SCAN puts the magnetic metals Cr, Fe and Co too low in energy beside many of their compounds, so this crystal's energy above the hull may be too high."], "caution": "The crystal's structure or ground state is in some doubt; see the notes after the results.", "structure": {"cell": {"a": 4.069, "c": 18.755}, "sites": [["Sr", "4e", 0, 0, 0.1746], ["Fe", "4c", 0, 0.5, 0], ["O", "2a", 0, 0, 0], ["Se", "4e", 0, 0, 0.4042], ["F", "4d", 0, 0.5, 0.25]], "relaxed_in": "r²SCAN", "starting_structure": "a calculated one from the Materials Project"}, "values": {"conductivity_W_per_m_K": 3.8, "conductivity_by_axis_W_per_m_K": {"a": 4.7, "b": 4.7, "c": 2.1}, "isotopically_pure_conductivity_W_per_m_K": 3.8, "conductivity_in_100_nm_grains_W_per_m_K": 3.1, "conductivity_by_axis_within_one_100_nm_grain_W_per_m_K": {"a": 3.9, "b": 3.9, "c": 1.5}, "frequency_below_which_heat_is_carried_in_100_nm_grains_cm-1": {"50%": 82, "90%": 231}, "percent_of_heat_by_the_lowest_three_branches_in_100_nm_grains": 50, "lattice_thermal_diffusivity_mm2_per_s": 1.7, "isochoric_heat_capacity_MJ_per_m3_K": 2.22, "heat_carriers": {"median_free_path_nm": 10, "median_speed_km_per_s": 2.3, "median_lifetime_ps": 4.8, "percent_of_heat_capacity_that_carries_half_the_heat": 3.4}, "heat_carriers_along_the_best_direction": {"median_speed_km_per_s": 1.8, "median_lifetime_ps": 4.6, "percent_of_heat_capacity_that_carries_half_the_heat": 2.4}, "heat_carriers_along_the_worst_direction": {"median_speed_km_per_s": 1.7, "median_lifetime_ps": 6.2, "percent_of_heat_capacity_that_carries_half_the_heat": 0.4}, "frequency_below_which_heat_is_carried_cm-1": {"50%": 72, "90%": 211}, "percent_of_heat_by_frequency_cm-1": {"0 to 50": 30, "50 to 100": 42, "100 to 150": 14, "150 to 200": 3, "200 to 250": 5, "250 to 300": 4, "over 300": 2}, "percent_of_heat_by_branch": {"1": 19, "2": 17, "3": 22, "4": 10, "5": 5, "6": 3, "7 to 27": 26}, "modes_that_carry_the_most_heat": [{"branch": 3, "at": "q = (1/13, 0, 0)", "equivalent_wavevectors": 4, "frequency_cm-1": 33, "speed_km_per_s": 5.1, "lifetime_ps": 26, "percent_of_heat": 3.8}, {"branch": 3, "at": "q = (0, 0, 1/3)", "equivalent_wavevectors": 2, "frequency_cm-1": 22, "speed_km_per_s": 3.7, "lifetime_ps": 100, "percent_of_heat": 3.4}, {"branch": 1, "at": "q = (1/13, 0, 1/3)", "equivalent_wavevectors": 8, "frequency_cm-1": 20, "speed_km_per_s": 2.3, "lifetime_ps": 44, "percent_of_heat": 2.1}, {"branch": 2, "at": "q = (1/13, 0, 0)", "equivalent_wavevectors": 4, "frequency_cm-1": 19, "speed_km_per_s": 3.0, "lifetime_ps": 41, "percent_of_heat": 2.0}, {"branch": 3, "at": "q = (1/13, 0, 1/3)", "equivalent_wavevectors": 8, "frequency_cm-1": 42, "speed_km_per_s": 4.8, "lifetime_ps": 8.7, "percent_of_heat": 1.9}, {"branch": 3, "at": "q = (1/13, 1/13, 1/3)", "equivalent_wavevectors": 8, "frequency_cm-1": 54, "speed_km_per_s": 4.8, "lifetime_ps": 8.9, "percent_of_heat": 1.7}, {"branch": 3, "at": "q = (1/13, 1/13, 0)", "equivalent_wavevectors": 4, "frequency_cm-1": 47, "speed_km_per_s": 5.0, "lifetime_ps": 13, "percent_of_heat": 1.6}, {"branch": 4, "at": "q = (2/13, 1/13, 1/3)", "equivalent_wavevectors": 16, "frequency_cm-1": 76, "speed_km_per_s": 4.1, "lifetime_ps": 5.8, "percent_of_heat": 1.4}], "heat_capacity_weighted_anharmonic_linewidth_percent_of_frequency": 2.3, "cubic_forces_at_classical_thermal_displacements_percent_of_harmonic": 21, "four_phonon_percent_of_heat_carrying_phonons_scattering": 16, "tunnelling_percent_of_conductivity": 5}, "ground_state": {"method": "r²SCAN", "program": "dft", "energy_above_hull_meV_per_atom": 26, "magnetic_order": "antiferromagnetic"}, "notes_on_the_results": {"notes": ["The forces are those of the antiferromagnetic state that was calculated, at 0 K. Its spins then have less symmetry than the crystal, so the fit averages the force constants over their domains, and misses the harmonic forces by 6.1%. Heat that the spins carry is left out, and so is their scattering of phonons. That scattering would lower the lattice's part, above all where the spins are disordered. In our test at 300 K, MnF₂, MnO and MnTe, and NiO and Fe₂O₃ with a U, came out at 0.7 to 1.4 times their measured conductivities, but Cr₂O₃ at 3.4 times.", "The conductivity would be 22% higher without four-phonon scattering, and unchanged in the relaxation-time approximation.", "Our own correction for the longest sound waves, which phono3py's mesh samples poorly, gives 8% of the conductivity.", "Tunnelling isn't calculated again for the mean values without four-phonon scattering, with one isotope of each element and in grains, but is held at 0.20 W/(m K).", "By the fitted force constants, the lowest optical mode at Γ is 78 cm⁻¹, moving the atoms mostly along c, with 53% of its kinetic energy on Sr, 17% on Se, 15% on Fe and 12% on O; and the lowest mode of the waves that double the cell, at the zone-boundary point q = (0, 0, 1), is 46 cm⁻¹, moving the atoms mostly perpendicular to c, with 50% of its kinetic energy on Fe and 38% on Se.", "A separate calculation of its harmonic spectrum, by frozen waves, found no imaginary mode at its own wavevectors.", "The remaining notes are on the crystal's structure and ground state.", "Without a U, the gap in r²SCAN of a compound with moments on an open d shell can be several times too narrow."]}, "run_times": {"this_property": ["Drawing of randomly displaced supercells: 2 s on 4 vCPUs (AMD EPYC).", "r²SCAN single point, 26 runs (spin-polarised): from 68 s (108 atoms, 4 k-points) to 14 min (180 atoms, 2×2×2 k-mesh) on 16 vCPUs (AMD EPYC), summing to 1.9 h.", "PBEsol+U single point, 2 runs (36 atoms, 18 k-points, spin-polarised): 41 to 42 s each on 4 vCPUs (AMD EPYC).", "PBEsol+U single point (36 atoms, 75 k-points, spin-polarised): 26 s on 16 vCPUs (AMD EPYC).", "PBEsol+U search for the lowest filling of the orbitals (36 atoms, 9 k-points, spin-polarised, light settings): 44 s on 16 vCPUs (AMD EPYC).", "PBEsol+U relaxation (36 atoms, 18 k-points, spin-polarised, 6 steps): 36 s on 16 vCPUs (AMD EPYC).", "PBEsol+U single point with band energies, 3 runs (36 atoms, 75 k-points, spin-polarised): from 35 s (bands at 10 k-points) to 82 s (bands at 60 k-points) on 16 vCPUs (AMD EPYC), summing to 2.8 min.", "PBEsol+U DFPT permittivity and Born charges with their ground state (36 atoms, 32 k-points, 128-point k-mesh for the field's response in a reduced basis, spin-polarised): 12 min on 32 vCPUs (AMD EPYC).", "phono3py and FourPhonon, phonon Boltzmann transport with three-phonon scattering and randomly sampled four-phonon processes, after a fit of force constants to given forces (9 atoms, 1,014 three-phonon q-points): 3.7 min on 16 vCPUs (AMD EPYC).", "Together these used 39 vCPU-hours."]}}